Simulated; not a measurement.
{"formula": "Sc2Hf3N4", "space_group": "P-3m1", "property": "optical response and colour of a metal", "method": {"name": "r²SCAN", "program": "dft", "known_error": "In our tests on 21 metals, its reflectance near 633 nm missed the measured one by 4 percentage points in the median, but by 19 to 28 in copper, TiN and AuAl₂, and in an earlier test by 38 in VN."}, "notes": ["The spectrum is that of independent particles, without local fields or spin–orbit coupling. The free electrons' damping isn't calculated, but taken as 0.1 eV. The transitions between bands are smeared by 0.1 eV, and their lifetimes, which would smooth peaks and dips, are left out.", "A reflectance is a flat surface's at normal incidence, and the colour is that of its mirror reflection in daylight. They and ε are means over polarisations. The film is free-standing and has that mean ε, and the sunlight is AM1.5G. The sphere is far smaller than the wavelength, and a value for a range is a mean over photon energy.", "The lowest plasmon is taken as the first energy at which ε₁ rises through zero with an ε₂ under 2, or under 5 if that zero is sharp. The strongest peak of energy loss can lie far higher. Over 8 eV ε₁ often grazes zero, so the plasmon can be many eV wide, and another zero could have counted. Its energy hasn't been tested against measurement."], "structure": {"cell": {"a": 3.199, "c": 12.966}, "sites": [["Sc", "2d", "1/3", "2/3", 0.2038], ["Hf", "1a", 0, 0, 0], ["Hf", "2d", "1/3", "2/3", 0.5992], ["N", "2c", 0, 0, 0.3006], ["N", "2d", "1/3", "2/3", 0.9038]], "relaxed_in": "r²SCAN", "starting_structure": "a calculated one from the Alexandria database"}, "values": {"unscreened_plasma_energy_of_free_electrons_eV": 3.02, "least_unscreened_plasma_energy_over_polarisations_eV": 2.96, "polarisation_of_plasmon_and_onset": "none, as they are those of the mean ε", "lowest_plasmon_eV": 14.71, "interband_onset_eV": null, "reflectance_percent": {"450 nm": 28, "550 nm": 40, "633 nm": 43, "650 nm": 45}, "permittivity_at_633_nm": {"ε1": -1.3, "ε2": 7.8}, "interband_ε2": {"0.5 eV": 30, "0.75 eV": 59, "1 eV": 35, "1.25 eV": 19, "1.5 eV": 13, "2 eV": 7.8, "3 eV": 4.6, "5 eV": 6.0}, "plasmonic_quality_−ε1/ε2_at_633_nm": 0.17, "colour_CIELAB": {"L*": 68, "a*": 0, "b*": 15, "C*": 15}, "sunlight_absorbed_by_an_opaque_piece_percent": 50, "daylight_through_a_10_nm_film_percent": 52, "width_of_hyperbolic_range_eV": 0.0, "absorption_of_a_small_sphere_in_water_um2_per_um3": {"400 to 700 nm": 27, "700 to 1350 nm": 8.6}, "mean_interband_ε2_from_800_to_2500_nm": 33}, "ground_state": {"method": "r²SCAN", "program": "dft", "energy_above_hull_meV_per_atom": 11, "magnetic_order": "none"}, "notes_on_the_results": {"notes": ["The free electrons' plasma energy is 3.02 eV (3.0 across c and 3.1 along c). The mean ε₁ first rises through zero at 0.47 eV, but with an ε₂ of 38 that is too damped to count as a plasmon. The lowest zero that is sharp, or has little loss, is the plasmon at 14.71 eV.", "Up to 8 eV, the mean ε₂ of the transitions between bands has a local peak of 61 at 0.8 eV. It is already over 1 at 0.3 eV, the lowest energy that is looked at, so no onset is given. A clear window, in which it stays under 1 just above the plasmon, is looked for only where the plasmon lies under 5 eV.", "At 633 nm, depending on the polarisation, it reflects 39% across c and 49% along c, a contrast of 10 points.", "Between 0.5 and 5 eV, a small sphere of it in water absorbs with its most prominent peak at 2.42 eV, where its cross-section for each volume is 33 μm² per μm³ and ε is −3.1 + 5.1i for the polarisation that absorbs most. The sphere's plasmon needs ε₁ near −3.5 and a small ε₂.", "From 2.02 eV to 2.84 eV, ε₁ is negative for one polarisation and positive for another, and that is the widest of several such stretches. But to count as hyperbolic it has to be larger in size than ε₂ in both, and no such range is 0.05 eV wide. Within that stretch it comes nearest at 2.48 eV, where ε is 2.6 + 5.0i across c and −2.5 + 4.7i along c."]}, "run_times": {"this_property": ["r²SCAN single point with independent-particle optics (9 atoms, 784 k-points, 62 empty bands): 37 min on 4 vCPUs (AMD EPYC)."]}}